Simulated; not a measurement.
{"title": "A matched pair for the selective deposition of Ru: RuCpEt(CO)₂, with SiMe₃(NMe₂) as the inhibitor, on Ru(0001) and on SiOCH", "precursor": "RuCpEt(CO)₂ [dicarbonyl(cyclopentadienyl)(ethyl)ruthenium]", "inhibitor": "SiMe₃(NMe₂) [(dimethylamino)trimethylsilane]", "co-reactant": "H₂ [hydrogen]", "series": ["Selective deposition: each precursor, after SiMe₃(NMe₂) [(dimethylamino)trimethylsilane], on two surfaces. The first is bare Ru(0001), and the second is methylated amorphous SiO₂ (a model of SiOCH), with 2.8 Si–CH₃ and 1.4 OH per nm²", "Selective deposition: RuCpEt(CO)₂ [dicarbonyl(cyclopentadienyl)(ethyl)ruthenium], after each inhibitor, on two surfaces. The first is bare Ru(0001), and the second is methylated amorphous SiO₂ (a model of SiOCH), with 2.8 Si–CH₃ and 1.4 OH per nm²"], "method": "Plane-wave PAW DFT, on periodic slabs. Learned potentials quenched any glass and proposed the poses and paths, and r²SCAN+rVV10 refined the lowest, so it gives the structures, bond lengths and charges. The other functionals' energies are single points on those structures, with hybrids only where the slab has a gap. A lower pose or path may exist, and only a few sorts of first reaction were searched. On a layer those were up to three sorts at what is left of the surface, and one attack on the inhibitor.", "known_errors": "Such calculations failed our test of whether they predict a measured selectivity. A kinetic rule, which we fixed beforehand, turned their energies into a call of growth on one surface, on the other, or with no selectivity. It was right for 22 of 50 published cases (44%), where always saying “no selectivity” is right for 25. Of the 25 selective cases it got 6 and had 3 backwards, and it called 9 of the other 25 selective. Where all the functionals agreed it was right for 19 of 38. On 24 further cases it got 11, as does that same guess. This tests the slabs, the energies and that rule together, and says nothing of any one energy's accuracy. The simpler comparisons of rates that are given here weren't tested themselves, and neither they nor the methods' agreement should be read as a forecast of whether or where a film grows. Each surface is one small, ideal patch, which is taken to stay as it is. A rate is that of the most reactive site that was found, however scarce, so a face with few such sites can seem as reactive as one with many. Steps, grain boundaries, dirt, later reactions, the precursor's decomposition in the gas and the growth of nuclei are left out, so a ratio of first steps' rates isn't a film's selectivity. This method's transition states missed our check against measurements: r²SCAN+rVV10 put 18 of 19, mostly of small molecules on silicon and metals, lower against the gas than experiments do, and was off by 0.38 eV on average (76% of their mean size, or 3.7 decades in a rate at 250 °C), and rev-vdW-DF2 by 0.30 eV (59%). A second check judged r²SCAN+rVV10's mean errors by pass marks that we fixed beforehand. Its measurements are mostly of small molecules, and its desorptions mostly of weakly bound ones, near 200 K. The 55 free-energy barriers to desorption from metals were 22% off, mostly too high, which passes, but is no better than guessing one value for all (rev-vdW-DF2 was 30% off, mostly too low, and misses). Without Au and Ag r²SCAN+rVV10's error is 32%, which would miss. The 31 on bare oxides and graphite were 18% off, which passes (rev-vdW-DF2 was 29% off, and misses). The 20 prefactors of desorption were 1.5 decades off, mostly too high, which only just passes, but is no better than guessing one value for all. The 16 free-energy barriers to a first reaction on metals were 26% off, mostly too low, which misses (rev-vdW-DF2 was 26% off, mostly too low, and misses). The 14 free-energy barriers to a layer's decomposition on metals were 51% off, mostly too high, which misses, and is no better than guessing one value for all (rev-vdW-DF2 was 50% off, and misses). The worst was four times too high, in a perfect layer that left its fragments no free site, and 3 more layers gave no value. The 10 chances that a precursor reacts at a collision were 4.2 decades off, too high in 8, which misses, and is no better than guessing one value for all (rev-vdW-DF2 was 4.0 decades off, too high in 8, and misses). About half of those references are our estimates from the dose that saturates a face, whereas the calculation is for its best site. The 12 chances that H₂ or CH₄ reacts at a collision with a metal were 1.6 decades off, too high in 12, which passes (rev-vdW-DF2 was 1.0 decades off, too high in 10, and passes). The 43 full layers' densities were 27% off, which misses. On metals the outcome was right for 42 of 43 molecules that react on heating, and 18 of 27 that leave whole, which misses. Another 5 of its slowest cases hadn't ended. No rate was checked for a precursor of Mo, Ru or Hf, on a native oxide, or for any precursor on a layer. The SiOCH slab may not be in its lowest form. ", "definitions": "Energies are electronic ones, in eV, with no zero-point term. A binding energy, a top and a reaction energy count from the surface and the molecule apart, and are negative where they lie lower. A reaction's top is its highest saddle, or what stands in for one, and its products may lie higher still. Its barrier is that top above the whole molecule's bound state, as it's given. No barrier was searched between that state and the gas or a path's start, so the desorption barrier is taken as the binding's size. A reaction's values are those of the site where its path was followed, and its product may lie lower at another. A table of the fastest reaction's rates takes each method's own fastest at each temperature. But on a layer each reaction's way in from the gas was followed too, and gives the top where it's the harder step. A layer's loss counts from the intact layer, with any co-reactant apart. It's that of one of the better-held molecules, so a weaker one may go sooner, and the last ones later. A method that has no value for it is given r²SCAN+rVV10's in the fates. Those and the uptakes are a freshly dosed layer's, before any co-reactant. A star marks what is bound to the surface, and ·H a molecule or ligand that has taken up a hydrogen.", "rates": {"about": "Rates are by transition-state theory, from each named method's energies on r²SCAN+rVV10's structures, with a value for each temperature. The spread is the range of the methods' logarithms. rev-vdW-DF2 and optB88-vdW are close kin, so their agreement shows little. Gases are ideal, with their translation, rigid rotation, symmetry number and spin. Calculated vibrations are r²SCAN+rVV10's harmonic ones, of the whole molecule and of the surface's light atoms that it engages. A small imaginary one counts as real, and any under 50 cm⁻¹ is raised to that. Estimated vibrations come from a rule of ours, which turns a gas's rigid motions into soft vibrations and is fitted to calculated ones, so their prefactors are only typical ones. On 919 calculated states, most of them outside that fit, it misses the free energy's thermal part by 12% on average (about 13-fold in a rate at 280 °C), and by far more with bulky ligands, so it's shifted to match a like calculated state where there is one. For a bulky precursor that is bonded or reacting on an insulator's layer, that shift instead comes from fits of ours to how tightly its structure is held, made on about 4,000 calculated states. With each face left out in turn, they miss those states' thermal part by 5% on average (about threefold in a rate at 250 °C). They're less sure in the most crowded states, and at a top that is no saddle. On a conductor's layer the same fits are used, and are less sure, since they were made on insulators. They're corrected there by half of their mean miss on the clean face, for that precursor or else for others. Every site is taken to cover 0.2 nm², to match the calculated one, to ignore its neighbours and to trap each molecule that strikes it while it's empty. Desorption follows from that by detailed balance. “At once” marks a constant over kT/h, about 10¹³ s⁻¹, where this theory fails and no spread is given. A reaction's rate is how fast an unreacted site is converted for good, if that were its only reaction. A product can fall back until its by-product leaves, or until a further step uses it up, which is assumed to take a second. Only the time that a site spends unreacted is counted, so a rate can exceed that step's. A layer's group that leaves as a molecule counts as lost only once it's in the gas. An H atom that splits off an arriving molecule on a metal is assumed not to return. The rate includes the wait for a molecule, so it can't exceed the collisions, and methods that all reach that limit may still differ on the barrier. Tunnelling, other conformers and a weakly bound molecule's free gliding are left out, so the spread isn't the whole error. These are single steps on an ideal face, and not rates of growth.", "celsius": [150, 250, 350], "pressures_Pa": {"precursor": 10, "inhibitor": 100, "co-reactant": 100}}, "surfaces": {"Ru(0001)": {"is": "bare Ru(0001)", "work_function_eV": {"r²SCAN+rVV10": 5.15}}, "SiOCH": {"is": "methylated amorphous SiO₂ (a model of SiOCH), with 2.8 Si–CH₃ and 1.4 OH per nm²", "note": "This is one patch of 1.5 nm² of one glass, whose sites differ from each other and from other patches'. It has strained small rings, and hollows about 5 Å deep. Its methyls are all on top, where a real low-k film also has them inside, and often pores.", "slab's_band_edges_from_the_vacuum_eV": {"r²SCAN+rVV10": {"highest_filled": -7.73, "lowest_empty": -1.43}, "HSE06-D3(BJ)": {"highest_filled": -8.57, "lowest_empty": -1.24}}}}, "precursor_on_the_clean_surfaces": {"Ru(0001)": {"cell": "1.01 nm², 64 atoms before the gas, 3×3 k-points and 540 eV", "whole_molecule": {"held_by": "5 bonds between its C and the face's Ru, 2 bonds between its O and the face's Ru and 3 bonds between its Ru and the face's Ru", "shortest_distances_Å": {"its C to the face's Ru": 2.04, "its O to the face's Ru": 2.13}, "its_most_stretched_bond": "C–O, by 9%", "bader_charge_of_the_bound_molecule_e": -0.93, "binding_energy_eV": {"r²SCAN+rVV10": -3.23, "rev-vdW-DF2": -2.72, "optB88-vdW": -2.55, "spread": "0.68 eV (21%)"}, "vibrations": "calculated", "desorption": {"log10_prefactor_per_second_at_250_C": 19.8, "log10_rate_constant_per_second": {"r²SCAN+rVV10": [-18.4, -11.1, -6.1], "rev-vdW-DF2": [-12.3, -6.1, -2.0], "optB88-vdW": [-10.3, -4.5, -0.6], "spread": [8.1, 6.6, 5.5]}}}, "fastest_reaction_by_r²SCAN+rVV10_at_250_C": {"equation": "RuCpEt(CO)₂ → C₉H₉O₂Ru* + H*, by C–H scission", "doubts": ["Some of these results are doubtful; see the notes after them."], "sort": "scission of one of its C–H bonds", "lengths_at_its_top_Å": {"C–H, parting": 1.43}, "bader_charge_of_the_gas's_atoms_at_its_end_e": -1.42, "reaction_energy_eV": {"r²SCAN+rVV10": -3.64, "rev-vdW-DF2": -3.07, "optB88-vdW": -2.77, "spread": "0.87 eV (24%)"}, "vibrations": "calculated and estimated", "log10_prefactor_per_second_at_250_C": 12.9, "notes_on_the_results": {"doubts": ["Another proposed path, which might be lower, came to nothing in DFT."]}}, "other_reactions": [{"equation": "RuCpEt(CO)₂ → Ru(C₅H₅)Et(CO)* + CO*", "doubts": ["Some of these results are doubtful; see the notes after them."], "r²SCAN+rVV10": {"reaction_energy_eV": -3.89}, "notes_on_the_results": {"doubts": ["Its reaction energy is that of a lower form of the product, to which no way was calculated."]}}]}, "SiOCH": {"cell": "1.45 nm², 109 atoms before the gas, 1×1 k-points and 540 eV", "doubts": ["Some of these results are doubtful; see the notes after them."], "whole_molecule": {"held_by": "1 hydrogen bond between its O and the face's H", "shortest_distances_Å": {"its O to the face's H": 1.98}, "bader_charge_of_the_bound_molecule_e": 0.0, "binding_energy_eV": {"r²SCAN+rVV10": -0.77, "rev-vdW-DF2": -0.7, "optB88-vdW": -0.99, "HSE06-D3(BJ)": -0.85, "ωB97M-V": -0.78, "spread": "0.29 eV (38%)"}, "vibrations": "calculated", "desorption": {"log10_prefactor_per_second_at_250_C": 18.4, "log10_rate_constant_per_second": {"r²SCAN+rVV10": [10.6, 12.1, 13.1], "rev-vdW-DF2": [11.4, 12.8, "at once"], "optB88-vdW": [8.0, 10.0, 11.3], "HSE06-D3(BJ)": [9.6, 11.3, 12.4], "ωB97M-V": [10.4, 12.0, 13.0], "spread": [3.4, 2.8, null]}}}, "fastest_reaction_by_r²SCAN+rVV10_at_250_C": {"equation": "O–H* + RuCpEt(CO)₂ → O–RuEt(CO)₂* + CpH", "sort": "exchange of its C₅H₅ with the face's O–H", "lengths_at_its_top_Å": {"O–H, parting": 1.29, "H–C, forming": 1.33, "Ru–O, forming": 2.11}, "reaction_energy_with_the_by_product_in_the_gas_eV": {"r²SCAN+rVV10": 1.24, "rev-vdW-DF2": 1.18, "optB88-vdW": 0.94, "HSE06-D3(BJ)": 1.18, "ωB97M-V": 1.43, "spread": "0.49 eV (40%)"}, "desorption_barrier_of_the_by_product_eV": {"r²SCAN+rVV10": 1.05, "rev-vdW-DF2": 0.92, "optB88-vdW": 1.09, "HSE06-D3(BJ)": 1.02, "ωB97M-V": 1.12, "spread": "0.20 eV (19%)"}, "vibrations": "calculated", "log10_prefactor_per_second_at_250_C": 12.8}, "other_reactions": [{"equation": "O–H* + RuCpEt(CO)₂ → O–Ru(C₅H₅)(CO)₂* + C₂H₆", "doubts": ["Some of these results are doubtful; see the notes after them."], "r²SCAN+rVV10": {"reaction_energy_with_the_by_product_in_the_gas_eV": -0.51}, "notes_on_the_results": {"doubts": ["Another proposed path, which might be lower, came to nothing in DFT."]}}, {"equation": "RuCpEt(CO)₂ → Ru(C₅H₅)Et(CO)* + CO", "r²SCAN+rVV10": {"reaction_energy_with_the_by_product_in_the_gas_eV": 1.57}}], "notes_on_the_results": {"doubts": ["D3's coefficients for Ru switch near these structures, by a step of about 0.09 eV for each such atom, so HSE06-D3(BJ)'s values are less sure."]}}}, "inhibitor_on_the_clean_surfaces": {"Ru(0001)": {"cell": "1.01 nm², 64 atoms before the gas, 3×3 k-points and 510 eV", "whole_molecule": {"held_by": "1 bond between its N and the face's Ru", "shortest_distances_Å": {"its N to the face's Ru": 2.35}, "its_most_stretched_bond": "Si–N, by 5%", "bader_charge_of_the_bound_molecule_e": 0.03, "binding_energy_eV": {"r²SCAN+rVV10": -1.45, "rev-vdW-DF2": -1.1, "optB88-vdW": -1.15, "spread": "0.35 eV (24%)"}, "vibrations": "calculated", "desorption": {"log10_prefactor_per_second_at_250_C": 18.7, "log10_rate_constant_per_second": {"r²SCAN+rVV10": [1.7, 5.0, 7.2], "rev-vdW-DF2": [5.9, 8.4, 10.0], "optB88-vdW": [5.3, 7.9, 9.6], "spread": [4.2, 3.4, 2.8]}}}, "fastest_reaction_by_r²SCAN+rVV10_at_250_C": {"equation": "SiMe₃(NMe₂) → C₅H₁₄NSi* + H*, by C–H scission", "doubts": ["Some of these results are doubtful; see the notes after them."], "sort": "scission of one of its C–H bonds", "lengths_at_its_top_Å": {"C–H, parting": 1.45}, "bader_charge_of_the_gas's_atoms_at_its_end_e": -0.6, "reaction_energy_eV": {"r²SCAN+rVV10": -2.25, "rev-vdW-DF2": -1.81, "optB88-vdW": -1.68, "spread": "0.57 eV (25%)"}, "vibrations": "calculated", "log10_prefactor_per_second_at_250_C": 12.0, "notes_on_the_results": {"doubts": ["Its reaction energy is that of a lower form of the product, to which no way was calculated."]}}, "other_reactions": [{"equation": "SiMe₃(NMe₂) → SiMe₃* + NMe₂*", "doubts": ["Some of these results are doubtful; see the notes after them."], "r²SCAN+rVV10": {"reaction_energy_eV": -2.14}, "notes_on_the_results": {"doubts": ["No path was found.", "On its path the molecule comes near its periodic image, so the values include that contact.", "Its reaction energy is that of a lower form of the product, to which no way was calculated."]}}]}, "SiOCH": {"cell": "1.45 nm², 109 atoms before the gas, 1×1 k-points and 540 eV", "whole_molecule": {"held_by": "1 hydrogen bond between its N and the face's H", "shortest_distances_Å": {"its N to the face's H": 1.68}, "bader_charge_of_the_bound_molecule_e": 0.08, "binding_energy_eV": {"r²SCAN+rVV10": -0.84, "rev-vdW-DF2": -0.79, "optB88-vdW": -0.98, "HSE06-D3(BJ)": -0.88, "ωB97M-V": -0.82, "spread": "0.19 eV (23%)"}, "vibrations": "calculated", "desorption": {"log10_prefactor_per_second_at_250_C": 18.2, "log10_rate_constant_per_second": {"r²SCAN+rVV10": [9.3, 11.0, 12.2], "rev-vdW-DF2": [9.9, 11.5, 12.6], "optB88-vdW": [7.6, 9.7, 11.0], "HSE06-D3(BJ)": [8.8, 10.6, 11.8], "ωB97M-V": [9.5, 11.2, 12.3], "spread": [2.3, 1.8, 1.6]}}}, "fastest_reaction_by_r²SCAN+rVV10_at_250_C": {"equation": "O–H* + SiMe₃(NMe₂) → O–SiMe₃* + HNMe₂", "sort": "exchange of its NMe₂ with the face's O–H", "lengths_at_its_top_Å": {"O–H, parting": 1.65, "H–N, forming": 1.05, "Si–O, forming": 2.31}, "reaction_energy_with_the_by_product_in_the_gas_eV": {"r²SCAN+rVV10": -1.0, "rev-vdW-DF2": -0.93, "optB88-vdW": -1.06, "HSE06-D3(BJ)": -1.07, "ωB97M-V": -1.02, "spread": "0.14 eV (14%)"}, "desorption_barrier_of_the_by_product_eV": {"r²SCAN+rVV10": 0.41, "rev-vdW-DF2": 0.4, "optB88-vdW": 0.57, "HSE06-D3(BJ)": 0.46, "ωB97M-V": 0.45, "spread": "0.17 eV (41%)"}, "vibrations": "calculated", "log10_prefactor_per_second_at_250_C": 11.9}}}, "inhibitor_layers": {"Ru(0001)": {"form": "a layer of SiC₅H₁₄N from SiMe₃(NMe₂), held by C–Ru and N–Ru bonds (SiMe₃(NMe₂) → SiC₅H₁₄N* + ½ H₂)", "molecules_in_the_cell": 3, "molecules_per_nm2": 1.9, "height_Å": 5.4, "bonds_to_the_face": {"C–Ru": {"for_each_molecule": 3.0, "mean_Å": 2.33}, "N–Ru": {"for_each_molecule": 1.0, "mean_Å": 2.34}}, "share_of_the_face_hidden_from_above": 0.8, "widest_opening_from_above_Å": 1.8, "widest_opening_with_one_missing_Å": 7.6, "energy_of_adding_the_first_eV": {"r²SCAN+rVV10": -1.65, "rev-vdW-DF2": -1.35, "optB88-vdW": -1.29, "spread": "0.36 eV (22%)"}, "loss_by_heat": {"equation": "C₅H₁₄NSi* → CH₂* + C₄H₁₂NSi*", "doubts": ["Only the scission of one of each molecule's Si–C bonds was searched. Its other bonds may part far sooner.", "Some of these results are doubtful; see the notes after them."], "reaction_energy_eV": {"r²SCAN+rVV10": -0.73, "rev-vdW-DF2": -0.68, "optB88-vdW": -0.59, "spread": "0.14 eV (19%)"}, "vibrations": "calculated and estimated", "log10_rate_of_crossing_its_top_per_molecule_per_second": {"r²SCAN+rVV10": [10.1, 10.6, 11.0], "rev-vdW-DF2": [10.3, 10.8, 11.1], "optB88-vdW": [9.4, 10.1, 10.5], "spread": [0.9, 0.7, 0.6]}, "notes_on_the_results": {"doubts": ["By r²SCAN+rVV10 at 250 °C its product mostly falls back, so its rate of crossing is an upper limit on its decomposing by this path.", "Another proposed path, which might be lower, came to nothing in DFT.", "In C₅H₁₄NSi* → CH₂* + C₄H₁₂NSi* nothing was followed to the gas. Its products were reached by no joined path, and may still lie far above their lowest places. So the molecule may decompose nearly as fast as it crosses that top.", "Its reaction energy is that of a lower form of the product, to which no way was calculated."]}}, "loss_by_H₂": {"equation": "C₅H₁₄NSi* + H₂ → SiMe₃(NMe₂) + H*", "doubts": ["Some of these results are doubtful; see the notes after them."], "reaction_energy_with_the_by_product_in_the_gas_eV": {"r²SCAN+rVV10": 0.61, "rev-vdW-DF2": 0.45, "optB88-vdW": 0.54, "spread": "0.16 eV (26%)"}, "vibrations": "calculated", "log10_rate_per_molecule_per_second": {"r²SCAN+rVV10": [-1.6, 2.5, 4.5], "rev-vdW-DF2": [1.6, 3.6, 3.9], "optB88-vdW": [2.0, 3.4, 3.5], "spread": [3.6, 1.1, 1.0]}, "notes_on_the_results": {"doubts": ["Its path passes through a minimum at -1.14 eV in r²SCAN+rVV10, and its rate includes the wait there, with another state's vibrations standing in for that minimum's.", "This is of H₂'s binding. The face has rearranged under the bound molecule, in that 2 of its Ru–C and 1 of its Ru–H bonds parted. The binding includes that, and no barrier to it was searched for.", "This is of H₂'s binding. The bound molecule has a bond far longer than in the gas (H–H, by 31%), so it's only loosely called whole.", "The layer is crowded, in that its weakest molecule gains 0.4 eV less than a lone one in r²SCAN+rVV10. Any one molecule's loss can relieve that, so a fast loss may only thin the layer."]}}}, "SiOCH": {"form": "a layer of SiC₃H₉ from SiMe₃(NMe₂), held by Si–O bonds, in place of some of the face's H (SiMe₃(NMe₂) + H* → SiC₃H₉* + C₂H₇N)", "doubts": ["Some of these results are doubtful; see the notes after them."], "molecules_in_the_cell": 1, "molecules_per_nm2": 0.7, "height_Å": 3.1, "bonds_to_the_face": {"Si–O": {"for_each_molecule": 1.0, "mean_Å": 1.65}}, "share_of_the_face_hidden_from_above": 0.2, "widest_opening_from_above_Å": 10.4, "face's_protons_left_in_the_cell": {"O–H": 1}, "energy_of_adding_the_first_eV": {"r²SCAN+rVV10": -1.0, "rev-vdW-DF2": -0.94, "optB88-vdW": -1.09, "HSE06-D3(BJ)": -1.1, "ωB97M-V": -1.03, "spread": "0.16 eV (16%)"}, "loss_by_H₂": {"equation": "C₃H₉Si* + H₂ → C₃H₁₀Si + H*", "reaction_energy_with_the_by_product_in_the_gas_eV": {"r²SCAN+rVV10": 1.37, "rev-vdW-DF2": 1.31, "optB88-vdW": 1.5, "HSE06-D3(BJ)": 1.38, "ωB97M-V": 1.38, "spread": "0.19 eV (14%)"}, "vibrations": "calculated", "log10_rate_per_molecule_per_second": {"r²SCAN+rVV10": [-27.3, -21.4, -17.4], "rev-vdW-DF2": [-26.5, -20.7, -16.8], "optB88-vdW": [-27.1, -21.2, -17.2], "HSE06-D3(BJ)": [-27.5, -21.5, -17.5], "ωB97M-V": [-28.8, -22.6, -18.4], "spread": [2.3, 1.9, 1.6]}}, "notes_on_the_results": {"doubts": ["The layer that we call full hides 20% of the face, not counting the face's own groups, and has an opening 10.4 Å wide. One more molecule can be added, and only our criterion on its energy stops the layer there."]}}}, "precursor_on_a_full_layer": {"Ru(0001)": {"note": "These take the layer as given, though r²SCAN+rVV10 doesn't show it to stay at 150 or 250 or 350 °C.", "whole_molecule": {"held_by": "no bond or hydrogen bond, going by distances", "shortest_distances_Å": {"its H to an inhibitor's H": 2.34}, "height_of_its_Ru_above_the_undisturbed_layer's_highest_heavy_atom_Å": 2.1, "bader_charge_of_the_bound_molecule_e": -0.01, "binding_energy_eV": {"r²SCAN+rVV10": -0.58, "rev-vdW-DF2": -0.46, "optB88-vdW": -0.66, "spread": "0.20 eV (34%)"}, "vibrations": "estimated", "desorption": {"log10_rate_constant_per_second": {"r²SCAN+rVV10": [12.4, "at once", "at once"], "rev-vdW-DF2": ["at once", "at once", "at once"], "optB88-vdW": [11.4, 12.6, "at once"]}}}, "other_reactions": [{"equation": "RuCpEt(CO)₂ → C₉H₉O₂Ru* + H*, by C–H scission", "doubts": ["Some of these results are doubtful; see the notes after them."], "notes_on_the_results": {"doubts": ["Its saddle wasn't followed down to the reactants and the products.", "The search moved inhibitors by up to 4.4 Å across the face, and the energies include that. No barrier to those moves was calculated, so the layer may block more than this shows."]}}]}, "SiOCH": {"cell": "1.45 nm², with 121 atoms in the slab and its layer, 1×1 k-points and a cutoff of 540 eV", "whole_molecule": {"held_by": "no bond or hydrogen bond, going by distances", "shortest_distances_Å": {"its H to the face's Si": 2.98}, "height_of_its_Ru_above_the_undisturbed_layer's_highest_heavy_atom_Å": 0.5, "bader_charge_of_the_bound_molecule_e": 0.01, "binding_energy_eV": {"r²SCAN+rVV10": -0.62, "rev-vdW-DF2": -0.57, "optB88-vdW": -0.84, "HSE06-D3(BJ)": -0.7, "ωB97M-V": -0.7, "spread": "0.27 eV (44%)"}, "vibrations": "estimated", "desorption": {"log10_prefactor_per_second_at_250_C": 17.9, "log10_rate_constant_per_second": {"r²SCAN+rVV10": [11.8, 13.0, "at once"], "rev-vdW-DF2": [12.5, "at once", "at once"], "optB88-vdW": [9.3, 11.0, 12.1], "HSE06-D3(BJ)": [10.9, 12.3, "at once"], "ωB97M-V": [11.0, 12.3, "at once"], "spread": [3.2, null, null]}}}, "fastest_reaction_by_r²SCAN+rVV10_at_250_C": {"equation": "O–H* + RuCpEt(CO)₂ → O–RuEt(CO)₂* + CpH", "sort": "exchange of its C₅H₅ with the face's O–H", "lengths_at_its_top_Å": {"O–H, parting": 1.31, "H–C, forming": 1.32, "Ru–O, forming": 2.1}, "reaction_energy_with_the_by_product_in_the_gas_eV": {"r²SCAN+rVV10": 1.63, "rev-vdW-DF2": 1.58, "optB88-vdW": 1.24, "HSE06-D3(BJ)": 1.58, "ωB97M-V": 1.81, "spread": "0.57 eV (35%)"}, "desorption_barrier_of_the_by_product_eV": {"r²SCAN+rVV10": 0.97, "rev-vdW-DF2": 0.83, "optB88-vdW": 0.98, "HSE06-D3(BJ)": 0.94, "ωB97M-V": 1.11, "spread": "0.28 eV (29%)"}, "vibrations": "estimated", "log10_prefactor_per_second_at_250_C": 12.9}, "other_reactions": [{"equation": "O–H* + RuCpEt(CO)₂ → O–Ru(C₅H₅)(CO)₂* + C₂H₆", "doubts": ["Its way in between the inhibitors wasn't followed all the way from the gas, and may have a higher point.", "Some of these results are doubtful; see the notes after them."], "r²SCAN+rVV10": {"reaction_energy_with_the_by_product_in_the_gas_eV": 0.36}, "notes_on_the_results": {"doubts": ["Its saddle wasn't followed down to the reactants and the products."]}}, {"equation": "RuCpEt(CO)₂ → Ru(C₅H₅)Et(CO)* + CO", "doubts": ["Some of these results are doubtful; see the notes after them."], "r²SCAN+rVV10": {"reaction_energy_with_the_by_product_in_the_gas_eV": 1.74}, "notes_on_the_results": {"doubts": ["Its saddle wasn't followed down to the reactants and the products."]}}, {"equation": "O–[C₃H₉Si]* + RuCpEt(CO)₂ → O–Ru(C₅H₅)(CO)₂* + [C₃H₉Si]Et, where the inhibitor's group is in square brackets", "doubts": ["Its way in between the inhibitors wasn't followed all the way from the gas, and may have a higher point."], "r²SCAN+rVV10": {"reaction_energy_with_the_by_product_in_the_gas_eV": 2.5}}]}}, "precursor_on_a_layer_with_one_molecule_missing": {"Ru(0001)": {"note": "These take the layer as given, though r²SCAN+rVV10 doesn't show it to stay at 150 or 250 or 350 °C.", "not_searched": ["No further reaction was searched, since in the learned potential the precursor reacts freely with the face itself."], "whole_molecule": {"held_by": "bonding of its C to the face's Ru, bonding of its Ru to the face's Ru and bonding of its O to the face's Ru", "shortest_distances_Å": {"its C to the face's Ru": 1.93}, "height_of_its_Ru_above_the_undisturbed_layer's_highest_heavy_atom_Å": -2.1, "bader_charge_of_the_bound_molecule_e": -1.06, "binding_energy_eV": {"r²SCAN+rVV10": -3.27, "rev-vdW-DF2": -2.81, "optB88-vdW": -2.82, "spread": "0.46 eV (14%)"}, "vibrations": "estimated", "desorption": {"log10_prefactor_per_second_at_250_C": 19.8, "log10_rate_constant_per_second": {"r²SCAN+rVV10": [-18.4, -11.1, -6.2], "rev-vdW-DF2": [-13.0, -6.7, -2.4], "optB88-vdW": [-13.0, -6.8, -2.5], "spread": [5.4, 4.4, 3.8]}}}, "fastest_reaction_by_r²SCAN+rVV10_at_250_C": {"equation": "RuCpEt(CO)₂ → Ru(C₅H₅)Et(CO)* + CO*", "doubts": ["Some of these results are doubtful; see the notes after them."], "sort": "scission of its Ru–CO bond", "lengths_at_its_top_Å": {"Ru–C, parting": 2.42}, "reaction_energy_eV": {"r²SCAN+rVV10": -3.38, "rev-vdW-DF2": -2.77, "optB88-vdW": -2.89, "spread": "0.61 eV (18%)"}, "vibrations": "estimated", "log10_prefactor_per_second_at_250_C": 12.5, "notes_on_the_results": {"doubts": ["By r²SCAN+rVV10 at 250 °C its product mostly falls back, so its rate rests on the assumed further step, and would be higher if that is quicker, as when its parts move apart on the metal or one of them desorbs."]}}}, "SiOCH": "The cell holds one molecule, so this is the clean surface."}, "comparison": {"about": "These are calculated steps on ideal slabs, and no forecast of whether or where a film grows, even where the methods agree. A rule that we built on such steps called 22 of 50 published cases of selective deposition rightly (44%), where always saying “no selectivity” gets 25. What follows comes from the same states as the rates above. The precursor's uptake is how often an empty site gains it for at least a second. Where the bound molecule stays that long, every collision is assumed to count, less any that a calculated saddle before that state turns back. Otherwise it's the collisions times the chance of its likeliest reaction that leaves its central atom there. It has a range where a product can fall back or carry that atom off, or where the whole molecule, if it ignored its neighbours, would fill most sites but leaves within a second, as the further step that uses that state up takes a second or no time. Where r²SCAN+rVV10 has a by-product leave within that second, its calculated exit is the further step, and gives no range. By our own criterion the inhibitor stays where a lone molecule takes the layer's form within 100 s at 100 Pa, and then can't return to the gas within a second. A form that loses an H to a metal, or an acidic one to a bare metallic nitride's N or a metal's adsorbed O (whose hop to the metal is assumed), stays instead unless it's over 0.2 eV uphill in free energy, with that H adsorbed or gone as H₂ at 0.1 Pa, and always where we lack the H's energy. The layer is then taken to be complete, unless heat removes one of its molecules, or takes one over the top of a scission on a metal (other than a β hydrogen's), within a second, which may only thin it, and the precursor then has no rate. Nor has it where a form that wouldn't last crosses such a top, or loses one of two fragments other than H, sooner than it returns to the gas. Otherwise, where no form stays the surface is taken to be clean, though a few molecules may still break there, and where only another form does, whose layer wasn't calculated, the precursor has no rate. A layer is full by our own cut-off on what a further molecule gains, and a missing molecule's site is as it was before the inhibitor came. Further bonds, cross-links and reactions of a molecule's leftover ligands are left out, and only a few sorts of loss were searched. A form that has given off a by-product is assumed not to return, though on a hydroxylated oxide it might, by taking a neighbouring OH's proton.", "the_inhibitor's_fate": {"Ru(0001)": {"note": "These leave out a possible way of decomposing, which wasn't searched.", "r²SCAN+rVV10": ["thins or decomposes", "thins or decomposes", "thins or decomposes"], "rev-vdW-DF2": ["thins or decomposes", "thins or decomposes", "thins or decomposes"], "optB88-vdW": ["thins or decomposes", "thins or decomposes", "thins or decomposes"]}, "SiOCH": {"note": "These leave out its decomposition, which has no calculated rate.", "r²SCAN+rVV10": ["stays", "stays", "stays"], "rev-vdW-DF2": ["stays", "stays", "stays"], "optB88-vdW": ["stays", "stays", "stays"], "HSE06-D3(BJ)": ["stays", "stays", "stays"], "ωB97M-V": ["stays", "stays", "stays"]}}, "log10_of_the_precursor's_uptake_on_Ru(0001)_over_that_on_SiOCH": {"without the inhibitor": {"r²SCAN+rVV10": [15.0, 12.3, 10.4], "rev-vdW-DF2": [14.3, 11.8, 10.4], "optB88-vdW": [11.5, 9.4, 8.1], "spread": [3.5, 2.9, 2.3]}}, "at_250_C": {"the inhibitor": "By r²SCAN+rVV10, on Ru(0001) the inhibitor thins or decomposes, and on SiOCH it stays. On Ru(0001) heat breaks up a better-held molecule of the layer in very roughly 10^-11 s (C₅H₁₄NSi* → CH₂* + C₄H₁₂NSi*, -0.7 eV), though its fragments may rejoin. What that leaves can differ from the calculated gap. On Ru(0001) H₂ removes a better-held molecule of the layer in about 10^-3 s (C₅H₁₄NSi* + H₂ → SiMe₃(NMe₂) + H*, +0.6 eV), which may only thin it, as it's crowded. What that leaves can differ from the calculated gap. On SiOCH one more molecule would still lower the free energy, by about 0.4 eV, so a real layer may be denser, and may block better. On SiOCH the layer that we call full hides only 20% of the face, not counting any groups of the face's own. On SiOCH no rate is given for the layer's loss by heat.", "without the inhibitor": "By r²SCAN+rVV10, on Ru(0001) the precursor binds by 3.2 eV and stays, and is assumed to be taken up at every collision, which is an upper limit, as any barrier on its way in is left out. On SiOCH the precursor is taken up by reacting (O–H* + RuCpEt(CO)₂ → O–RuEt(CO)₂* + CpH), at about 10^-8 s⁻¹. Its calculated uptake is at least tenfold faster on Ru(0001) by all 3 methods."}}, "run_times": {"about": "Measured hours of all the calculations that this pair draws on, most of which other records share. A card is a GPU.", "programs": ["dft", "dft", "PET-MAD-S 1.6.0", "dft-python", "simple-dftd3 1.7"], "r²SCAN+rVV10": {"core_hours": 1984.94, "card_hours": 0.31}, "rev-vdW-DF2": {"core_hours": 185.41}, "optB88-vdW": {"core_hours": 174.2}, "HSE06-D3(BJ)": {"core_hours": 0.66, "card_hours": 0.2}, "ωB97M-V": {"core_hours": 1.99, "card_hours": 0.45}, "searches, and other runs": {"core_hours": 622.85, "card_hours": 0.3}}}